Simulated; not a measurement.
{"formula": "PrFeSb3", "space_group": "Pbcm", "property": "altermagnetism and spin splitting", "method": {"name": "r²SCAN", "program": "our DFT code", "known_error": "Its classing of a given order agreed with a second analysis for all 137 antiferromagnets in our tests, so it is as sure as the calculated order and structure."}, "notes": ["The class leaves out the moments of the 4f electrons that are held in the core, and so holds only while those have no order of their own.", "The values leave out spin–orbit coupling.", "The remaining notes are on the crystal's structure and ground state.", "Pr is calculated as trivalent, with its 4f electrons held in the core, so their moment and levels are left out. Its PAW file is pslibrary's, regenerated with an added f projector that was set by agreement with VASP.", "r²SCAN puts the magnetic metals Cr, Fe and Co too low in energy beside many of their compounds, so one that has been made can seem unstable, most of all where that element is among its competing phases.", "r²SCAN can give a metal moments that are too large, or that the real one lacks, and can choose the wrong order."], "caution": "The crystal's structure or ground state is in some doubt; see the notes after the results.", "values": {"is_altermagnet_without_4f_moments": false, "largest_spin_moment_within_a_sphere_without_4f_moments_μB": 2.61, "best_other_order_less_best_altermagnet_meV_per_magnetic_atom": -28}, "structure": {"cell": {"a": 13.081, "b": 6.294, "c": 12.233}, "sites": [["Pr", "4c", 0.1982, 0.25, 0], ["Pr", "4d", 0.1907, 0.7198, 0.25], ["Fe", "8e", 0.4033, 0.5479, 0.6453], ["Sb", "4c", 0.47, 0.25, 0], ["Sb", "4c", 0.72, 0.25, 0], ["Sb", "4d", 0.2795, 0.2226, 0.25], ["Sb", "4d", 0.4354, 0.5893, 0.25], ["Sb", "8e", 0.0026, 0.5138, 0.6229]], "relaxed_in": "r²SCAN", "starting_structure": "a measured one from the Crystallography Open Database"}, "ground_state": {"method": "r²SCAN", "program": "our DFT code", "energy_above_hull_meV_per_atom": 53, "magnetic_order_without_4f_moments": "antiferromagnetic"}, "notes_on_the_results": {"notes": ["In the calculated order, spins are parallel out to 2.56 Å, and opposed in all of the Fe–Fe pairs at 4.04 Å and in none at 4.37 Å. The real crystal's pattern can be another.", "It isn't an altermagnet, since a translation takes one spin's atoms to the other's, which makes the two spins' bands the same at every k-point. Of the orders that were searched, the best altermagnet lies 28 meV per Fe higher. That compares the best order of each sort on the structure and k-points of the search's rougher runs, and so leaves out what each gains by relaxing.", "The remaining notes are on the crystal's structure and ground state.", "Its volume ends 5% larger than in the measured structure from which it began, which is beyond the usual error."]}}